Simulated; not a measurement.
{"formula": "Ta2NiS5", "space_group": "Cmcm", "property": "the band gap in the modified Becke–Johnson potential, a semilocal stand-in for a hybrid", "method": {"name": "the mBJ potential, starting from the crystal as relaxed in r²SCAN+rVV10", "program": "VASP 6.6.1", "run_in": "mBJ", "in_general": "Tran and Blaha's potential (2009) is made for gaps. It is self-consistent on the ground state's structure and magnetic order, without spin–orbit coupling. In our tests against measured gaps, it erred by 0.2 eV without bias for 29 common s–p semiconductors, where r²SCAN was 0.55 too low. mBJ averaged 0.7 too low for wide-gap insulators, 0.4 for empty d shells and 1.3 for copper(I). Open d shells can be far off. VASP gives the potential and its levels, and our own scripts find the band edges.", "caveats": ["The authors of mBJ fitted its two parameters to the measured band gaps of 23 solids, and this crystal may have been among them."]}, "structure": {"cell": {"a": 3.415, "b": 12.221, "c": 15.107}, "sites": [["Ni", "4c", 0, 0.2003, 0.25], ["Ta", "8f", 0, 0.2777, 0.6092], ["S", "4c", 0, 0.8196, 0.25], ["S", "8f", 0, 0.0862, 0.1368], ["S", "8f", 0, 0.3512, 0.0493]], "relaxed_in": "r²SCAN+rVV10", "starting_structure": "a calculated one from the Materials Project"}, "values": {"band_gap_in_mBJ_in_eV": 0.09, "excess_of_the_least_direct_gap_over_the_band_gap_in_mBJ_in_eV": 0}, "notes_on_the_results": {"notes": ["Band gap in mBJ, by VASP, on the structure that r²SCAN+rVV10 gave: 0.09 eV, direct, at Γ.", "The potential's strength c, which follows from the cell's mean of |∇ρ|/ρ, is 1.26. Becke and Johnson's own potential has c = 1.", "Band gap in r²SCAN+rVV10 itself, by our DFT code in the ground state: none, or under 0.05 eV, as the valence and conduction bands touch or nearly do. The valence bands' top is at a point near k = (0.01, 0.03, 0), and the conduction bands' bottom at a point near k = (0, 0.07, 0.33). The bands cross or nearly do, for instance at a point near k = (0.01, 0.03, 0). Here k is in the reciprocal axes of the conventional cell."]}, "run_times": {"this_calculation": ["VASP, mBJ ground state and band-edge search (16 atoms, 96 k-points): 15 min on 16 vCPUs (Intel Xeon)."]}}